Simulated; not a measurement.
{"formula": "Mn2GeSe4", "space_group": "Pnma", "property": "lattice thermal conductivity", "of": {"temperature_K": 300}, "method": {"name": "the phonons' Boltzmann equation with three-phonon, four-phonon and isotope scattering but none by spins, and wave-like tunnelling between branches, on forces from r²SCAN", "program": "The DFT code, phono3py 4.13 and FourPhonon 1.3, with our own scripts for the force constants", "known_error": "In our test of r²SCAN near 300 K on 44 crystals that are bonded in three dimensions, it lay typically 13% above single crystals' measured values and 50% above polycrystals', and one in ten was off by a factor of 2. None of those was a metal or a magnet, or held hydrogen."}, "notes": ["The conductivity is a mean over directions, for the perfect lattice as it is at 0 K, whether or not that survives to this temperature.", "The force constants were fitted to the forces in 50 randomly displaced supercells, with Born charges found by perturbation theory with PBEsol+U, on the crystal as relaxed in that, with a U of 3.9 eV on Mn.", "The forces are those of the antiferromagnetic state that was calculated, at 0 K. Heat that the spins carry is left out, and so is their scattering of phonons. That scattering would lower the lattice's part, above all where the spins are disordered. In our test at 300 K, MnF₂, MnO and MnTe, and NiO and Fe₂O₃ with a U, came out at 0.7 to 1.4 times their measured conductivities, but Cr₂O₃ at 3.4 times.", "The strongest bonds set the cubic forces' share, which says little of a loosely held atom.", "The carriers' medians are weighted by the heat that each mode carries, and that of the free path needn't be the product of the other two. These medians follow whichever modes still carry the heat, so more scattering can raise them.", "Branches are counted from the lowest at each wavevector.", "The phonons' mesh has 189 wavevectors, and a listed mode's share of the heat is that of all its equivalent wavevectors together. The modes nearest Γ also stand for the longer waves that the mesh misses, so their shares, and those of the lowest frequencies, depend on the mesh.", "Tunnelling between branches is in the conductivity, and is left out of the shares of the heat and of the medians.", "An element's sites are numbered in the order in which the structure lists them.", "The heat capacity and the diffusivity too are the vibrations' alone.", "Wavevectors q are in the reciprocal axes of the conventional cell.", "The remaining notes are on the crystal's structure and ground state.", "A non-collinear magnetic order, of which none was calculated, may be lower.", "r²SCAN can choose the wrong magnetic order, or give one to a crystal that really has none."], "caution": "The crystal's structure or ground state is in some doubt; see the notes after the results.", "values": {"conductivity_W_per_m_K": 1.6, "conductivity_by_axis_W_per_m_K": {"a": 1.1, "b": 1.6, "c": 2.1}, "isotopically_pure_conductivity_W_per_m_K": 1.7, "conductivity_in_100_nm_grains_W_per_m_K": 1.3, "conductivity_by_axis_within_one_100_nm_grain_W_per_m_K": {"a": 0.94, "b": 1.3, "c": 1.6}, "frequency_below_which_heat_is_carried_in_100_nm_grains_cm-1": {"50%": 43, "90%": 105}, "percent_of_heat_by_the_lowest_three_branches_in_100_nm_grains": 53, "lattice_thermal_diffusivity_mm2_per_s": 0.97, "isochoric_heat_capacity_MJ_per_m3_K": 1.68, "heat_carriers": {"median_free_path_nm": 24, "median_speed_km_per_s": 2.0, "median_lifetime_ps": 10, "percent_of_heat_capacity_that_carries_half_the_heat": 0.75}, "frequency_below_which_heat_is_carried_cm-1": {"50%": 37, "90%": 87}, "percent_of_heat_by_frequency_cm-1": {"0 to 40": 56, "40 to 60": 24, "60 to 80": 7, "80 to 100": 4, "100 to 120": 3, "120 to 140": 2, "over 140": 3}, "percent_of_heat_by_branch": {"1": 17, "2": 27, "3": 19, "4": 4, "5": 8, "6": 1, "7 to 84": 24}, "modes_that_carry_the_most_heat": [{"branch": 3, "at": "q = (0, 0, 1/9)", "equivalent_wavevectors": 2, "frequency_cm-1": 28, "speed_km_per_s": 4.8, "lifetime_ps": 46, "percent_of_heat": 7.4}, {"branch": 2, "at": "q = (0, 1/7, 1/9)", "equivalent_wavevectors": 4, "frequency_cm-1": 21, "speed_km_per_s": 2.4, "lifetime_ps": 55, "percent_of_heat": 4.4}, {"branch": 2, "at": "q = (1/3, 0, 1/9)", "equivalent_wavevectors": 4, "frequency_cm-1": 25, "speed_km_per_s": 2.4, "lifetime_ps": 44, "percent_of_heat": 4.2}, {"branch": 3, "at": "q = (0, 1/7, 0)", "equivalent_wavevectors": 2, "frequency_cm-1": 24, "speed_km_per_s": 3.8, "lifetime_ps": 33, "percent_of_heat": 3.6}, {"branch": 2, "at": "q = (1/3, 1/7, 1/9)", "equivalent_wavevectors": 8, "frequency_cm-1": 28, "speed_km_per_s": 2.3, "lifetime_ps": 22, "percent_of_heat": 3.2}, {"branch": 3, "at": "q = (0, 1/7, 1/9)", "equivalent_wavevectors": 4, "frequency_cm-1": 35, "speed_km_per_s": 4.1, "lifetime_ps": 11, "percent_of_heat": 2.5}, {"branch": 5, "at": "q = (1/3, 1/7, 1/9)", "equivalent_wavevectors": 8, "frequency_cm-1": 45, "speed_km_per_s": 3.4, "lifetime_ps": 7.0, "percent_of_heat": 2.4}, {"branch": 5, "at": "q = (1/3, 1/7, 0)", "equivalent_wavevectors": 4, "frequency_cm-1": 40, "speed_km_per_s": 3.4, "lifetime_ps": 10, "percent_of_heat": 2.1}], "heat_capacity_weighted_anharmonic_linewidth_percent_of_frequency": 2.8, "cubic_forces_at_classical_thermal_displacements_percent_of_harmonic": 20, "four_phonon_percent_of_heat_carrying_phonons_scattering": 8, "tunnelling_percent_of_conductivity": 16}, "structure": {"cell": {"a": 13.373, "b": 7.771, "c": 6.324}, "sites": [["Mn", "4a", 0, 0, 0], ["Mn", "4c", 0.2309, 0.25, 0.4962], ["Ge", "4c", 0.4119, 0.25, 0.9121], ["Se", "4c", 0.0732, 0.25, 0.7472], ["Se", "4c", 0.4074, 0.25, 0.2823], ["Se", "8d", 0.1686, 0.5128, 0.2458]], "relaxed_in": "r²SCAN", "starting_structure": "a measured one from the Crystallography Open Database"}, "ground_state": {"method": "r²SCAN", "program": "dft", "energy_above_hull_meV_per_atom": 6, "magnetic_order": "antiferromagnetic"}, "notes_on_the_results": {"notes": ["The conductivity would be 7% higher without four-phonon scattering, and unchanged in the relaxation-time approximation.", "Our own correction for the longest sound waves, which phono3py's mesh samples poorly, gives 13% of the conductivity.", "The grains' walls are taken to scatter every phonon. The conductivity in grains includes 0.27 W/(m K) of tunnelling, which was calculated again with the walls' scattering added to the modes' widths. The values by axis within one grain include tunnelling.", "Tunnelling isn't calculated again for the mean values without four-phonon scattering and with one isotope of each element, but is held at 0.27 W/(m K).", "By the fitted force constants, the lowest optical mode at Γ is 39 cm⁻¹, moving the atoms mostly along b, with 64% of its kinetic energy on Se (29% on Se1 and 20% on Se2), 25% on Mn (24% on Mn1) and 11% on Ge; and the lowest mode of the waves that double the cell, at q = (1/2, 0, 0), is 24 cm⁻¹, moving the atoms mostly along c, with 62% of its kinetic energy on Se (30% on Se3 and 16% on Se2), 24% on Mn (13% on Mn1 and 11% on Mn2) and 14% on Ge. Under 40 cm⁻¹ the fit can be off by tens of cm⁻¹, and can hide a weak instability. A mode can be low because its atoms are heavy, so these shares needn't show which atom is held most loosely.", "A separate calculation of its harmonic spectrum, by frozen waves, found no imaginary mode at its own wavevectors.", "The remaining notes are on the crystal's structure and ground state.", "Without a U, the gap in r²SCAN of a compound with moments on an open d shell can be several times too narrow."]}, "run_times": {"this_property": ["Drawing of randomly displaced supercells: 2 s on 4 vCPUs (AMD EPYC).", "r²SCAN single point, 54 runs (spin-polarised): from 43 s (112 atoms, 2 k-points) to 2.9 min (140 atoms, 2×2×2 k-mesh) on 16 vCPUs, summing to 79 min.", "PBEsol+U single point (28 atoms, 18 k-points, spin-polarised): 19 s on 4 vCPUs (AMD EPYC).", "PBEsol+U single point, 2 runs (28 atoms, spin-polarised): 27 s (64 k-points) and 37 s (72 k-points) on 16 vCPUs (AMD EPYC).", "PBEsol+U relaxation (28 atoms, 36 k-points, spin-polarised, 5 steps): 31 s on 16 vCPUs (AMD EPYC).", "PBEsol+U single point with band energies, 3 runs (28 atoms, 72 k-points, spin-polarised): from 32 s (bands at 15 k-points) to 2.0 min (bands at 94 k-points) on 16 vCPUs (AMD EPYC), summing to 3.1 min.", "PBEsol+U DFPT permittivity and Born charges with their ground state (28 atoms, 72 k-points, further k-points of its own for the field's response, spin-polarised): 16 min on 16 vCPUs (AMD EPYC).", "phono3py and FourPhonon, phonon Boltzmann transport with three-phonon scattering and randomly sampled four-phonon processes, after a fit of force constants to given forces (28 atoms, 189 three-phonon q-points): 6.8 min on 16 vCPUs (AMD EPYC).", "Together these used 28 vCPU-hours."]}}